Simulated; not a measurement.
{"formula": "Sc2Cu3", "space_group": "Cmce", "property": "plasma frequency and Fermi velocity", "method": {"name": "r²SCAN", "program": "The DFT code and BoltzTraP2 26.3.1", "known_error": "In our tests on 28 metals, its plasma frequencies missed the measured ones by 13% in the median and were mostly too high, most of all in the magnets Fe and FeSn, at 1.7 and 2.6 times the measured."}, "notes": ["BoltzTraP2 interpolated the bands from 4050 irreducible k-points. The sums over the Fermi surface are at 300 K, without spin–orbit coupling. The plasma frequency is Drude's, unscreened. All electrons are taken to have one mean free path λ, which isn't calculated. Correlations that make electrons heavier are left out."], "structure": {"cell": {"a": 4.979, "b": 8.741, "c": 7.487}, "sites": [["Sc", "8f", 0, 0.1584, 0.4034], ["Cu", "4a", 0, 0, 0], ["Cu", "8e", 0.25, 0.3998, 0.25]], "relaxed_in": "r²SCAN", "starting_structure": "a calculated one from the Alexandria database"}, "values": {"plasma_frequency_eV": 3.3, "rms_fermi_velocity_1e5_m_per_s": 2.68, "resistivity_times_mean_free_path_1e-16_ohm_m2": 13.3, "lowest_plasma_frequency_eV": 2.87, "highest_plasma_frequency_eV": 3.81, "resistivity_times_mean_free_path_along_best_axis_1e-16_ohm_m2": 10.4, "resistivity_times_mean_free_path_along_worst_axis_1e-16_ohm_m2": 17.4}, "ground_state": {"method": "r²SCAN", "program": "dft", "energy_above_hull_meV_per_atom": 63, "magnetic_order": "none"}, "notes_on_the_results": {"notes": ["The plasma frequency is 3.81 eV along c, 3.14 along b and 2.87 along a, with a root mean square of 3.30. On their own k-mesh, these sums have 0.95 states per eV and atom at the Fermi level.", "The resistivity times λ is 10.4 × 10⁻¹⁶ Ω m² along c, 14.0 along b and 17.4 along a, with a harmonic mean of 13.3."]}, "run_times": {"this_property": ["r²SCAN single point with band energies, 14 runs (10 atoms, 320 k-points): from 7 s (bands at 245 k-points) to 37 s (bands at 810 k-points) on 16 vCPUs, summing to 5.4 min.", "BoltzTraP2, band interpolation and Boltzmann transport, 4 runs (10 atoms, 8 bands): from 3 s (90 irreducible k-points) to 11 s (1,464 irreducible k-points) on 4 vCPUs (AMD EPYC), summing to 22 s.", "BoltzTraP2, band interpolation and Boltzmann transport (10 atoms, 8 bands, 4,050 irreducible k-points): 52 s on 32 vCPUs (Intel Xeon).", "Together these used 1.9 vCPU-hours."]}}